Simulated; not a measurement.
{"formula": "Sr4NiO6", "space_group": "R-3c", "property": "lattice thermal conductivity", "of": {"temperature_K": 300}, "method": {"name": "the phonons' Boltzmann equation with three-phonon, four-phonon and isotope scattering, and wave-like tunnelling between branches, on forces from r²SCAN+U", "program": "The DFT code, phono3py 4.13 and FourPhonon 1.3, with our own scripts for the force constants", "known_error": "In our test of r²SCAN near 300 K on 44 crystals that are bonded in three dimensions, it lay typically 13% above single crystals' measured values and 50% above polycrystals', and one in ten was off by a factor of 2."}, "notes": ["The crystal is taken as perfectly ordered, and any mixing of its elements on one kind of site, as in a solid solution, would usually lower the conductivity, and greatly if their masses differ widely.", "The conductivity is a mean over directions, for the perfect lattice as it is at 0 K, whether or not that survives to this temperature.", "The force constants were fitted to the forces in 64 randomly displaced supercells, with Born charges found by perturbation theory with r²SCAN+U.", "The strongest bonds set the cubic forces' share, which says little of a loosely held atom.", "The carriers' medians are weighted by the heat that each mode carries, and that of the free path needn't be the product of the other two. These medians follow whichever modes still carry the heat, so more scattering can raise them.", "Branches are counted from the lowest at each wavevector.", "The phonons' mesh has 375 wavevectors, and a listed mode's share of the heat is that of all its equivalent wavevectors together. The modes nearest Γ also stand for the longer waves that the mesh misses, so their shares, and those of the lowest frequencies, depend on the mesh.", "Tunnelling between branches is in the conductivity, and is left out of the shares of the heat and of the medians.", "The grains' walls are taken to scatter every phonon. The values by axis within one grain have the bulk crystal's tunnelling.", "An element's sites are numbered in the order in which the structure lists them.", "Wavevectors q are in the reciprocal axes of the conventional cell.", "The remaining notes are on the crystal's structure and ground state.", "In a compound of low-spin Fe, Co or Ni without moments, the gap in r²SCAN+U can be too wide as well as too narrow."], "structure": {"cell": {"a": 9.574, "c": 11.827}, "sites": [["Sr", "6a", 0, 0, 0.25], ["Sr", "18e", 0.3717, 0, 0.25], ["Ni", "6b", 0, 0, 0], ["O", "36f", 0.0244, 0.1775, 0.4051]], "relaxed_in": "r²SCAN+U (U = 2.4 eV on Ni)", "starting_structure": "a guess, made by putting other elements into another crystal's structure, and relaxing or resizing it with learned potentials"}, "values": {"conductivity_W_per_m_K": 4.4, "conductivity_by_axis_W_per_m_K": {"a": 4.1, "b": 4.1, "c": 4.8}, "isotopically_pure_conductivity_W_per_m_K": 4.4, "conductivity_in_100_nm_grains_W_per_m_K": 3.2, "conductivity_by_axis_within_one_100_nm_grain_W_per_m_K": {"a": 2.9, "b": 2.9, "c": 3.7}, "frequency_below_which_heat_is_carried_in_100_nm_grains_cm-1": {"50%": 83, "90%": 221}, "percent_of_heat_by_the_lowest_three_branches_in_100_nm_grains": 53, "lattice_thermal_diffusivity_mm2_per_s": 1.8, "isochoric_heat_capacity_MJ_per_m3_K": 2.43, "heat_carriers": {"median_free_path_nm": 27, "median_speed_km_per_s": 2.9, "median_lifetime_ps": 8.0, "percent_of_heat_capacity_that_carries_half_the_heat": 0.81}, "frequency_below_which_heat_is_carried_cm-1": {"50%": 60, "90%": 191}, "percent_of_heat_by_frequency_cm-1": {"0 to 50": 39, "50 to 100": 33, "100 to 150": 13, "150 to 200": 6, "200 to 250": 4, "250 to 300": 3, "over 300": 3}, "percent_of_heat_by_branch": {"1": 18, "2": 25, "3": 21, "4": 4, "5": 5, "6": 1, "7 to 66": 25}, "modes_that_carry_the_most_heat": [{"branch": 3, "at": "q = (1/5, 0, 0)", "equivalent_wavevectors": 6, "frequency_cm-1": 45, "speed_km_per_s": 5.5, "lifetime_ps": 26, "percent_of_heat": 8.2}, {"branch": 2, "at": "q = (1/5, 0, 0)", "equivalent_wavevectors": 6, "frequency_cm-1": 26, "speed_km_per_s": 3.2, "lifetime_ps": 49, "percent_of_heat": 5.2}, {"branch": 3, "at": "q = (0, 0, 1/5)", "equivalent_wavevectors": 2, "frequency_cm-1": 36, "speed_km_per_s": 6.2, "lifetime_ps": 37, "percent_of_heat": 3.5}, {"branch": 3, "at": "q = (1/5, 0, 1/5)", "equivalent_wavevectors": 6, "frequency_cm-1": 55, "speed_km_per_s": 5.3, "lifetime_ps": 12, "percent_of_heat": 2.8}, {"branch": 2, "at": "q = (0, 1/5, 1/5)", "equivalent_wavevectors": 6, "frequency_cm-1": 35, "speed_km_per_s": 3.4, "lifetime_ps": 29, "percent_of_heat": 2.8}, {"branch": 2, "at": "q = (1/5, 0, 1/5)", "equivalent_wavevectors": 6, "frequency_cm-1": 35, "speed_km_per_s": 3.4, "lifetime_ps": 26, "percent_of_heat": 2.5}, {"branch": 3, "at": "q = (0, 1/5, 1/5)", "equivalent_wavevectors": 6, "frequency_cm-1": 54, "speed_km_per_s": 5.1, "lifetime_ps": 11, "percent_of_heat": 2.4}, {"branch": 1, "at": "q = (0, 1/5, 1/5)", "equivalent_wavevectors": 6, "frequency_cm-1": 32, "speed_km_per_s": 3.2, "lifetime_ps": 28, "percent_of_heat": 2.4}], "heat_capacity_weighted_anharmonic_linewidth_percent_of_frequency": 1.8, "cubic_forces_at_classical_thermal_displacements_percent_of_harmonic": 15, "four_phonon_percent_of_heat_carrying_phonons_scattering": 4, "tunnelling_percent_of_conductivity": 9}, "ground_state": {"method": "r²SCAN+U", "program": "dft", "energy_above_hull_meV_per_atom": 18, "magnetic_order": "none"}, "notes_on_the_results": {"notes": ["The conductivity would be 4% higher without four-phonon scattering, and unchanged in the relaxation-time approximation.", "Our own correction for the longest sound waves, which phono3py's mesh samples poorly, gives 13% of the conductivity.", "Tunnelling isn't calculated again for the mean values without four-phonon scattering, with one isotope of each element and in grains, but is held at 0.38 W/(m K).", "By the fitted force constants, the lowest optical mode at Γ is 80 cm⁻¹, with 88% of its kinetic energy on Sr (57% on Sr1 and 31% on Sr2) and 12% on O; and the lowest mode of the waves that double the cell, at q = (1/2, 0, 1/2), is 64 cm⁻¹, with 85% of its kinetic energy on Sr (56% on Sr2 and 28% on Sr1) and 11% on O.", "A separate calculation of its harmonic spectrum, by frozen waves, found no imaginary mode at its own wavevectors."]}, "run_times": {"this_property": ["Drawing of randomly displaced supercells: 3 s on 4 vCPUs (AMD EPYC).", "r²SCAN+U single point, 68 runs: from 14 s (66 atoms, 2×2×2 k-mesh) to 74 s (110 atoms, 2×2×2 k-mesh) on 16 vCPUs (AMD EPYC), summing to 35 min.", "r²SCAN+U DFPT permittivity and Born charges with their ground state (22 atoms, 54 k-points, 96-point k-mesh for the field's response in a reduced basis): 3.5 min on 16 vCPUs (AMD EPYC).", "phono3py and FourPhonon, phonon Boltzmann transport with three-phonon scattering and randomly sampled four-phonon processes, after a fit of force constants to given forces (22 atoms, 375 three-phonon q-points): 5.5 min on 16 vCPUs (AMD EPYC).", "Together these used 12 vCPU-hours."]}}